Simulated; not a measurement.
{"formula": "NaCrO2", "space_group": "R-3m", "property": "electric field gradients and quadrupole couplings", "method": {"name": "r²SCAN+U (U = 1 eV on Cr)", "program": "dft", "known_error": "In our tests on 74 crystals, none a known magnet or with a U, 83 quadrupole couplings lay typically 10% from the measured ones, but small ones can be far off, and in four salts with nearly degenerate d orbitals Fe's Mössbauer splittings were mostly 1.6 to 3 times too large."}, "notes": ["The gradients are for atoms at rest. Vzz is the tensor's principal value of largest size. A coupling is the size of eQVzz/h, for the isotope's tabulated quadrupole moment Q (Stone, IAEA, INDC(NDS)-0833, 2021).", "The gradients are those of the magnetic state, whose order, uneven filling of the orbitals or slight distortion can give a site a gradient or an asymmetry that the structure's symmetry forbids. Where it makes a site's atoms differ, the largest is given. An NQR line leaves out the hyperfine field of that order, which would split it.", "The remaining notes are on the crystal's structure and ground state.", "In our tests on oxides, the gap in r²SCAN with a U missed measured ones by 0.5 eV on average, and was about as often too wide as too narrow.", "r²SCAN+U can choose the wrong magnetic order, or give one to a crystal that really has none."], "caution": "The crystal's structure or ground state is in some doubt; see the notes after the results.", "structure": {"cell": {"a": 2.977, "c": 15.889}, "sites": [["Na", "3a", 0, 0, 0], ["Cr", "3b", 0, 0, 0.5], ["O", "6c", 0, 0, 0.233]], "relaxed_in": "r²SCAN+U (U = 1 eV on Cr)", "starting_structure": "a calculated one from the Materials Project"}, "values": {"sites": {"Na": {"Vzz_1e21_V_per_m2": -1.27, "asymmetry": 0.01, "Vzz_axis": "along c", "isotope": "23Na", "quadrupole_coupling_size_MHz": 3.19, "highest_NQR_line_MHz": 1.59}, "Cr": {"Vzz_1e21_V_per_m2": 0.8, "asymmetry": 0.29, "isotope": "53Cr", "quadrupole_coupling_size_MHz": 2.91, "highest_NQR_line_MHz": 1.48}, "O": {"Vzz_1e21_V_per_m2": -1.56, "asymmetry": 0.09, "isotope": "17O", "quadrupole_coupling_size_MHz": 0.963, "highest_NQR_line_MHz": 0.288}}}, "ground_state": {"method": "r²SCAN+U", "program": "dft", "energy_above_hull_meV_per_atom": 0, "magnetic_order": "antiferromagnetic"}, "notes_on_the_results": {"notes": ["The remaining notes are on the crystal's structure and ground state.", "A non-collinear magnetic order, of which none was calculated, is likely to be lower.", "In its magnetic order, a distortion strains the crystal by up to 0.3% and shifts atoms by up to 0.01 Å, which is averaged out in the structure that is given."]}, "run_times": {"this_property": ["r²SCAN+U single point with electric field gradients (16 atoms, 400 k-points, spin-polarised): 18 s on 16 vCPUs (AMD EPYC)."]}}